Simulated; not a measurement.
{"formula": "KNaO", "space_group": "P4/nmm", "property": "electric field gradients and quadrupole couplings", "method": {"name": "r²SCAN", "program": "dft", "known_error": "In our tests on 74 crystals, 83 quadrupole couplings of various elements lay typically 10% from the measured ones, and within 25% four times in five, though small ones can be far off."}, "notes": ["The gradients are for atoms at rest. Vzz is the tensor's principal value of largest size. A coupling is the size of eQVzz/h, for the isotope's tabulated quadrupole moment Q (Stone, IAEA, INDC(NDS)-0833, 2021).", "The remaining notes are on the crystal's structure and ground state.", "The gap in r²SCAN is typically 20 to 30% too narrow, by our tests."], "structure": {"origin_choice": 2, "cell": {"a": 3.966, "c": 6.175}, "sites": [["K", "2c", 0.25, 0.25, 0.365], ["Na", "2a", 0.75, 0.25, 0], ["O", "2c", 0.25, 0.25, 0.7937]], "relaxed_in": "r²SCAN", "starting_structure": "a calculated one from the Materials Project"}, "values": {"sites": {"K": {"Vzz_1e21_V_per_m2": -0.76, "asymmetry": 0.0, "isotope": "39K", "quadrupole_coupling_size_MHz": 1.11, "highest_NQR_line_MHz": 0.557}, "Na": {"Vzz_1e21_V_per_m2": 0.37, "asymmetry": 0.0, "Vzz_axis": "along c", "isotope": "23Na", "quadrupole_coupling_size_MHz": 0.92, "highest_NQR_line_MHz": 0.46}, "O": {"Vzz_1e21_V_per_m2": -0.25, "asymmetry": 0.0, "isotope": "17O", "quadrupole_coupling_size_MHz": 0.154, "highest_NQR_line_MHz": 0.046}}}, "ground_state": {"method": "r²SCAN", "program": "dft", "energy_above_hull_meV_per_atom": 2, "magnetic_order": "none"}, "run_times": {"this_property": ["r²SCAN single point with electric field gradients (6 atoms, 384 k-points): 4 s on 4 vCPUs (AMD EPYC)."]}}